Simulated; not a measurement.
{"formula": "LaYZnAl", "space_group": "F-43m", "property": "relaxed structure and formation energy", "method": {"name": "r²SCAN", "program": "dft", "known_error": "On alloys and other crystals with few anions or none in our tests, it missed measured formation enthalpies by 0.05 eV per atom and volumes by 1.5% on average. Its competing phases and elements may have used any of our builds. Put on one zero, their energies agreed within 0.13 meV per atom in nine of ten, but about one magnetic run in fifty ended in another state."}, "notes": ["A learned potential took the relaxation's first steps, and DFT finished it. No distortion of lower symmetry was looked for, except any that an order of spins or orbitals brings, so the crystal may be unstable against one.", "The hull is built from a list of measured and predicted phases of these elements, in the same method. Most of those were relaxed by a learned potential and then loosely by DFT, which in a few left the potential's cell as it was.", "In our tests the cohesive energies of 22 transition metals missed by 0.4 eV per atom on average, and a compound carries its elements' errors in proportion.", "The states at the Fermi level are averaged over about 0.1 eV.", "Our list of phases has no other structure of this formula, so none was compared."], "values": {"formation_energy_eV_per_atom": -0.379, "energy_above_hull_meV_per_atom": 47, "cohesive_energy_eV_per_atom": 3.66, "band_gap_eV": 0.0, "states_at_fermi_level_per_eV_per_atom": 0.68, "unenhanced_sommerfeld_coefficient_mJ_per_K2_per_mol_of_atoms": 1.6, "density_g_per_cm3": 5.25, "volume_Å3_per_atom": 25.33, "magnetic_order": "none", "dimensions_of_bonding": 3, "is_polar": false, "nearest_neighbours_Å": {"La–Al": 3.2, "La–Zn": 3.2, "Y–Zn": 3.2}, "neighbours": {"La": "4 Zn at 3.20 Å, 4 Al at 3.20 Å and 6 Y at 3.70 Å", "Y": "4 Zn at 3.20 Å, 4 Al at 3.20 Å and 6 La at 3.70 Å", "Zn": "4 Y at 3.20 Å and 4 La at 3.20 Å", "Al": "4 La at 3.20 Å and 4 Y at 3.20 Å"}, "shortest_distances_of_other_pairs_Å": {"Zn–Al": 3.7}, "lowest_mixture_of_other_formulas": [{"formula": "LaAl", "space_group": "Cmcm", "share_of_atoms": 0.5, "formation_energy_eV_per_atom": -0.466, "structure_is_from": "the Materials Project"}, {"formula": "YZn", "space_group": "Pm-3m", "share_of_atoms": 0.5, "formation_energy_eV_per_atom": -0.385, "structure_is_from": "the Materials Project"}], "energy_above_that_mixture_meV_per_atom": 47}, "structure": {"cell": {"a": 7.4}, "sites": [["La", "4a", 0, 0, 0], ["Y", "4b", 0.5, 0.5, 0.5], ["Zn", "4c", 0.25, 0.25, 0.25], ["Al", "4d", 0.75, 0.75, 0.75]], "relaxed_in": "r²SCAN", "before_relaxation": {"source": "a calculated one from the Alexandria database", "space_group": "F-43m", "cell": {"a": 7.411}, "sites": [["La", "4a", 0, 0, 0], ["Y", "4b", 0.5, 0.5, 0.5], ["Zn", "4c", 0.25, 0.25, 0.25], ["Al", "4d", 0.75, 0.75, 0.75]]}}, "notes_on_the_results": {"notes": ["The formation energy is relative to double hcp La, hcp Y (ferromagnetic in r²SCAN, unlike the real metal; the moments lower that metal by about 40 meV per Y atom), hcp Zn and fcc Al.", "No lower state came from starting with parallel or opposed spins."]}, "run_times": {"relaxation_and_ground_state": ["The learned potential PET-MAD, first guess at the structure, which DFT may not use (4 atoms): 13 s on 4 vCPUs (AMD EPYC).", "r²SCAN single point, 9 runs: from 5 s (4 atoms, 7×7×7 k-mesh, light settings) to 18 s (8 atoms, 256 k-points, spin-polarised, light settings) on 4 vCPUs, summing to 85 s.", "r²SCAN relaxation, 2 runs (4 atoms): 7 s (7×7×7 k-mesh, 3 steps) and 22 s (13×13×13 k-mesh, 4 steps) on 4 vCPUs.", "r²SCAN single point with band energies (4 atoms, 432 k-points, bands at 83 k-points): 11 s on 4 vCPUs (AMD EPYC).", "Together these used 9.2 vCPU-minutes."]}}